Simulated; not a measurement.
{"formula": "Y2IrGe2", "space_group": "C2/m", "property": "orbital make-up of the electronic states", "method": {"name": "r²SCAN, with Löwdin's projections of the states", "program": "our DFT code", "known_error": "In our tests on 61 crystals, our DFT code and VASP agreed within 0.05 eV on a centre and 1 point on a share nine times in ten, but another choice of orbitals often changes a share by 10 to 60% of itself, and typically moves a centre by 0.1 eV, or by 0.3 for an early metal's d and 0.7 for a metal's p."}, "notes": ["Our DFT code projects the states on free atoms' orbitals, made orthogonal by Löwdin's method, and our own script averages over energy, so counts and shares are approximate.", "A shell's centre is the mean energy of the middle 80% of its filled states, over all its element's atoms, and its marks are the means around their 10% and 90% points. Its count includes its share of the bonds, so a formally empty shell has one too.", "Energies are from the Fermi level, and states are counted down to −12 eV, or −17 for Y 4d, Ge 4s and Ge 4p. A shell may have gaps between its marks, so its centre is a mean and needn't be a level. Weight in a distant band can pull a mark far out, and the centre too.", "Densities of states are of both spins, and are converged to about 5%, except beside narrow peaks and in dips. Those at the Fermi level are averaged over about 0.1 eV, so beside a steep edge they take in its tail.", "The rest of the states lies in shells that aren't named, such as most elements' outer s, or in no orbital, as between the atoms. Most metals' empty p shells aren't projected on, so their neighbours' counts and shares take in part of that weight.", "The d shell of Y is wide enough to take in part of the neighbours' states, so its weight in the filled states and at the Fermi level can be too high.", "These states are calculated without spin–orbit coupling, which would split Ir 5d."], "structure": {"cell": {"a": 10.506, "b": 4.291, "c": 10.315, "beta": 116.96}, "sites": [["Y", "4i", 0.0103, 0, 0.3315], ["Y", "4i", 0.1904, 0, 0.118], ["Ir", "4i", 0.2707, 0, 0.665], ["Ge", "4i", 0.3505, 0, 0.4462], ["Ge", "4i", 0.482, 0, 0.1156]], "relaxed_in": "r²SCAN", "starting_structure": "a calculated one, made by putting other elements into a structure from the Materials Project or the Crystallography Open Database and relaxing it with the learned potential PET-OMat"}, "values": {"filled_shells": {"Y 4d": {"electrons_per_atom": 2.0, "centre_eV": -2.53, "lower_mark_eV": -7.4, "upper_mark_eV": -0.4}, "Ir 5d": {"electrons_per_atom": 8.1, "centre_eV": -2.83, "lower_mark_eV": -4.5, "upper_mark_eV": -1.2}, "Ge 4s": {"electrons_per_atom": 1.4, "centre_eV": -9.05, "lower_mark_eV": -10.5, "upper_mark_eV": -4.9}, "Ge 4p": {"electrons_per_atom": 3.0, "centre_eV": -3.09, "lower_mark_eV": -5.7, "upper_mark_eV": -0.9}}, "states_at_the_fermi_level_per_eV_per_atom": 0.39, "mean_states_per_eV_per_atom_in_ranges_from_the_fermi_level": {"−1.5 to 0 eV": 0.56, "−0.3 to 0 eV": 0.48, "0 to 0.3 eV": 0.32, "0 to 1.5 eV": 0.42}, "shares_at_the_fermi_level_percent": {"Y 4d": 48, "Ge 4p": 23, "Ir 5d": 20, "Ge 4s": 1, "the rest": 7}, "states_at_the_fermi_level_per_eV_per_atom_of_its_element": {"Y 4d": 0.47, "Ir 5d": 0.39, "Ge 4s": 0.014, "Ge 4p": 0.22}}, "ground_state": {"method": "r²SCAN", "program": "our DFT code", "energy_above_hull_meV_per_atom": 0, "magnetic_order": "none"}, "notes_on_the_results": {"notes": ["Within 1.5 eV of the Fermi level the density of states, per eV and atom and averaged over about 0.1 eV, is highest (0.81) at −1.30 eV. Within 1.5 eV of the Fermi level it is lowest (0.20) at +1.35 eV."]}, "run_times": {"this_property": ["Our DFT code, r²SCAN single point with density of states (10 atoms, 9×9×9 k-mesh, 17×17×17 k-mesh for the density of states): 99 s on 16 vCPUs (AMD EPYC)."]}}